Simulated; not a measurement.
{"material": "amorphous Sc₀.₇Nb₀.₃O₁.₈ on Si", "family": "amorphous insulators on silicon, germanium and other cubic channels", "design": {"channel": "Si", "host": "Sc", "guest": "Nb", "share": 0.3, "nitrogen": 0}, "what": "one periodic stack of amorphous Sc₀.₇Nb₀.₃O₁.₈ and Si(001), with two interfaces", "formula": "Nb12Sc28O88Si88", "method": "A stack is periodic, with two abrupt interfaces on Si(001), and has no native oxide, interlayer, hydrogen or fixed charge. The insulator has just enough extra anions to take the electrons of the faces' cut bonds. The insulator was melted and quenched between the faces by the learned potential PET-MAD, with every mass set to 25 u, under restraints that keep the channel whole, its back bonds free of anions, the anions apart and the film unpolarised. Then r²SCAN relaxed it for up to about eight steps at one k-point, with the channel's inner planes held, and lined up the two sides by the potentials at their atoms. The insulator's edges are medians over 6 cells of the glass alone, which PET-MAD quenched and r²SCAN relaxed. They are from PBE0 with 1/ε∞ of exact exchange, in one snapshot of PET-MAD's zero-point and 300 K vibrations. The channel's edges are HSE06's at r²SCAN's lattice, with the valence edge raised as spin–orbit coupling raises r²SCAN's. The code is our DFT code, but for the channel's lattice and spin–orbit shift and the glass's ε∞, which are VASP's.", "check_against_measurements": {"summary": "This method failed its check, against internal photoemission from one group on 12 channels and photoemission from seven groups on silicon. Between channels, a change in the insulator's conduction edge over the channel's valence edge was 0.68 eV off (root mean square), where 0.5 was allowed and predicting no change gives 0.70. A change of insulator was 0.69 eV off for electrons, against 0.64, and 0.87 for holes, against 0.92. Without silica, both were about twice as far off as predicting no change. Against internal photoemission, the conduction edges of insulators other than silica lay 0.5 eV too low on silicon, on average, and 0.5 eV too high on germanium. Barriers for holes were 0.7 eV too high on average, and Al₂O₃'s and HfO₂'s on silicon 0.9 to 2.3 eV too high. Nine of the alloy channels weren't compared, SiGe among them. The channel's gap, which the barrier for electrons subtracts, is unchecked, as are the density, the permittivity and the bonds.", "properties": {}}, "caveats": ["The potential feels no long-range field, and it sets where the ions near the interface end up, and so the interface's dipole. Melting eight pairs again in r²SCAN moved their mean barriers by up to 0.7 eV, and the standard errors leave that out.", "A stack has a gap if r²SCAN gives it over 0.3 eV at its one k-point. The others are averaged in, and the mean is unsound if they are the majority.", "By our own rule, a cell is partly crystallised if its cations' strongest Bragg peak is over half a perfect crystal's. Glassy ones have 0.15 to 0.4 of it, and some lie between.", "The hybrid's gaps of these glasses can miss those of real films by about 2 eV either way. Silica's is 9.9 eV against a measured 8.9 (Afanas'ev and Stesmans, 2000)."], "against_photoemission": "This very pair wasn't compared. In the check's Sc₂O₃ on Si, the insulator's conduction edge over the channel's valence edge is 0.33 eV below one group's measured value, and the barrier for holes is 0.51 eV above what follows from that group's gap of the insulator. This design may miss by another amount.", "this_stack": {"electron_barrier_ev": 0.477, "hole_barrier_ev": 3.854, "r2scan_gap_at_one_k_point_ev": 0.803}, "mean_of_all_stacks": {"electron_barrier_ev": 0.519, "hole_barrier_ev": 3.813, "percent_with_a_gap": 80.0}, "partly_crystallised": false, "strongest_bragg_peak_of_the_cations": 0.223, "mean_atom_of_the_channel_faces": {"bonds_to_insulator_anions": 2.0, "bonds_to_insulator_cations": 0.0, "bonds_along_the_face": 0.0, "share_with_under_four_bonds": 0.0}, "largest_force_left_ev_angstrom": 0.133, "quench_ps": 13.8, "structure_from_learned_potential": {"lattice_angstrom": [[10.88, 0.0, 0.0], [0.0, 10.88, 0.0], [0.0, 0.0, 31.185]], "sites_fractional": [["Si", 0.033, 0.0136, 0.4342], ["Si", 0.2371, 0.2249, 0.4351], ["Si", 0.0179, 0.5326, 0.4408], ["Si", 0.2301, 0.7384, 0.4377], ["Si", 0.5295, 0.0237, 0.4372], ["Si", 0.7368, 0.2296, 0.4352], ["Si", 0.5355, 0.5102, 0.4386], ["Si", 0.7333, 0.7271, 0.4373], ["Si", 0.1233, 0.377, 0.3978], ["Si", 0.3804, 0.1215, 0.392], ["Si", 0.1334, 0.8747, 0.3892], ["Si", 0.38, 0.6216, 0.3986], ["Si", 0.632, 0.3724, 0.3913], ["Si", 0.8792, 0.1188, 0.3939], ["Si", 0.63, 0.8753, 0.3946], ["Si", 0.8762, 0.6252, 0.3927], ["Si", 0.9997, 0.253, 0.351], ["Si", 0.2561, 0.001, 0.3474], ["Si", 0.9996, 0.7513, 0.3487], ["Si", 0.2513, 0.5, 0.3522], ["Si", 0.5001, 0.2519, 0.3488], ["Si", 0.7529, 0.9978, 0.3494], ["Si", 0.499, 0.7503, 0.3516], ["Si", 0.7536, 0.5003, 0.3484], ["Si", 0.125, 0.125, 0.3053], ["Si", 0.375, 0.375, 0.3053], ["Si", 0.125, 0.625, 0.3053], ["Si", 0.375, 0.875, 0.3053], ["Si", 0.625, 0.125, 0.3053], ["Si", 0.875, 0.375, 0.3053], ["Si", 0.625, 0.625, 0.3053], ["Si", 0.875, 0.875, 0.3053], ["Si", 0.0, 0.0, 0.2617], ["Si", 0.25, 0.25, 0.2617], ["Si", 0.0, 0.5, 0.2617], ["Si", 0.25, 0.75, 0.2617], ["Si", 0.5, 0.0, 0.2617], ["Si", 0.75, 0.25, 0.2617], ["Si", 0.5, 0.5, 0.2617], ["Si", 0.75, 0.75, 0.2617], ["Si", 0.125, 0.375, 0.218], ["Si", 0.375, 0.125, 0.218], ["Si", 0.125, 0.875, 0.218], ["Si", 0.375, 0.625, 0.218], ["Si", 0.625, 0.375, 0.218], ["Si", 0.875, 0.125, 0.218], ["Si", 0.625, 0.875, 0.218], ["Si", 0.875, 0.625, 0.218], ["Si", 0.0, 0.25, 0.1744], ["Si", 0.25, 0.0, 0.1744], ["Si", 0.0, 0.75, 0.1744], ["Si", 0.25, 0.5, 0.1744], ["Si", 0.5, 0.25, 0.1744], ["Si", 0.75, 0.0, 0.1744], ["Si", 0.5, 0.75, 0.1744], ["Si", 0.75, 0.5, 0.1744], ["Si", 0.125, 0.125, 0.1308], ["Si", 0.375, 0.375, 0.1308], ["Si", 0.125, 0.625, 0.1308], ["Si", 0.375, 0.875, 0.1308], ["Si", 0.625, 0.125, 0.1308], ["Si", 0.875, 0.375, 0.1308], ["Si", 0.625, 0.625, 0.1308], ["Si", 0.875, 0.875, 0.1308], ["Si", 0.0007, 0.9972, 0.0839], ["Si", 0.2505, 0.2486, 0.0875], ["Si", 0.9978, 0.5026, 0.0878], ["Si", 0.2501, 0.7482, 0.0861], ["Si", 0.4952, 0.0031, 0.0882], ["Si", 0.7558, 0.2449, 0.0871], ["Si", 0.5007, 0.5006, 0.0854], ["Si", 0.7493, 0.7505, 0.0861], ["Si", 0.1227, 0.3728, 0.0463], ["Si", 0.3693, 0.1229, 0.0427], ["Si", 0.1239, 0.8657, 0.0399], ["Si", 0.3761, 0.6271, 0.0402], ["Si", 0.6316, 0.371, 0.0448], ["Si", 0.8787, 0.1253, 0.0386], ["Si", 0.6171, 0.8766, 0.0455], ["Si", 0.8752, 0.6261, 0.0422], ["Si", 0.9935, 0.2726, 0.9959], ["Si", 0.2646, 0.9782, 0.9977], ["Si", 0.0158, 0.7215, 0.9938], ["Si", 0.2257, 0.5126, 0.0022], ["Si", 0.5162, 0.2337, 0.0028], ["Si", 0.7147, 0.0232, 0.0029], ["Si", 0.4797, 0.7784, 0.9974], ["Si", 0.7781, 0.4722, 0.0015], ["Sc", 0.6088, 0.6008, 0.9194], ["O", 0.0277, 0.0781, 0.6941], ["O", 0.3134, 0.2713, 0.4759], ["Sc", 0.9858, 0.7568, 0.8835], ["O", 0.5519, 0.7344, 0.6833], ["O", 0.8018, 0.8349, 0.6806], ["O", 0.0216, 0.0156, 0.5622], ["O", 0.6262, 0.1348, 0.4506], ["O", 0.2902, 0.7935, 0.6637], ["Sc", 0.7797, 0.6069, 0.613], ["O", 0.3743, 0.8803, 0.9862], ["O", 0.257, 0.805, 0.4845], ["Sc", 0.1684, 0.8991, 0.8138], ["Sc", 0.5505, 0.1818, 0.8326], ["Sc", 0.3071, 0.9647, 0.6313], ["Sc", 0.6739, 0.0063, 0.7524], ["O", 0.5838, 0.9956, 0.8131], ["O", 0.1248, 0.4649, 0.8014], ["O", 0.2595, 0.8358, 0.5821], ["Nb", 0.3111, 0.1309, 0.7428], ["Sc", 0.7186, 0.6858, 0.7215], ["O", 0.6175, 0.1308, 0.9877], ["Sc", 0.2568, 0.4604, 0.7516], ["O", 0.22, 0.3972, 0.8788], ["O", 0.3368, 0.9176, 0.8419], ["O", 0.0978, 0.6074, 0.8893], ["O", 0.629, 0.6238, 0.4531], ["O", 0.3896, 0.8534, 0.7559], ["O", 0.3135, 0.0655, 0.6874], ["O", 0.7113, 0.517, 0.9588], ["O", 0.7475, 0.5335, 0.6728], ["O", 0.6021, 0.3545, 0.8161], ["O", 0.4487, 0.1588, 0.7751], ["Nb", 0.3757, 0.3613, 0.9104], ["O", 0.7166, 0.198, 0.7621], ["O", 0.8172, 0.2607, 0.5694], ["O", 0.8911, 0.6322, 0.7304], ["O", 0.9132, 0.0809, 0.9033], ["O", 0.7982, 0.7629, 0.4821], ["Sc", 0.1124, 0.8905, 0.5239], ["O", 0.1308, 0.1231, 0.4481], ["O", 0.6601, 0.1129, 0.8798], ["O", 0.064, 0.2521, 0.9506], ["O", 0.5182, 0.4477, 0.4861], ["O", 0.9667, 0.7683, 0.9481], ["O", 0.2478, 0.0309, 0.529], ["O", 0.403, 0.3992, 0.6507], ["Sc", 0.5393, 0.5295, 0.8257], ["O", 0.1089, 0.5996, 0.9836], ["Sc", 0.902, 0.2031, 0.7358], ["Nb", 0.7701, 0.9997, 0.9], ["O", 0.9672, 0.5772, 0.6385], ["Nb", 0.3959, 0.7475, 0.7079], ["O", 0.9574, 0.5185, 0.4893], ["O", 0.6422, 0.2774, 0.6351], ["O", 0.2581, 0.4453, 0.9562], ["O", 0.9744, 0.3685, 0.8744], ["O", 0.8403, 0.3945, 0.7397], ["Sc", 0.1355, 0.2198, 0.6689], ["O", 0.0276, 0.7548, 0.5588], ["O", 0.4456, 0.4435, 0.5623], ["O", 0.2057, 0.0284, 0.9543], ["Sc", 0.2282, 0.569, 0.8428], ["Sc", 0.6385, 0.9077, 0.652], ["O", 0.2342, 0.2836, 0.7279], ["O", 0.683, 0.8136, 0.7673], ["Sc", 0.7438, 0.72, 0.8227], ["O", 0.4588, 0.299, 0.9598], ["O", 0.0495, 0.2657, 0.5341], ["Sc", 0.8935, 0.3625, 0.5224], ["Sc", 0.8806, 0.6725, 0.5263], ["Nb", 0.9597, 0.9163, 0.7026], ["Sc", 0.4362, 0.2988, 0.5207], ["O", 0.4809, 0.9631, 0.4812], ["O", 0.6876, 0.5918, 0.8636], ["O", 0.124, 0.6367, 0.4495], ["O", 0.464, 0.4983, 0.8917], ["O", 0.5195, 0.7247, 0.8337], ["O", 0.0047, 0.9322, 0.4762], ["O", 0.8948, 0.3859, 0.9844], ["Sc", 0.4286, 0.7174, 0.6033], ["O", 0.7991, 0.7639, 0.5825], ["O", 0.5633, 0.3852, 0.7176], ["O", 0.7774, 0.5292, 0.5512], ["O", 0.421, 0.24, 0.8736], ["O", 0.6618, 0.5612, 0.774], ["O", 0.9235, 0.6921, 0.8224], ["Sc", 0.1296, 0.7216, 0.6128], ["O", 0.8006, 0.295, 0.4756], ["O", 0.4776, 0.8995, 0.6153], ["O", 0.0974, 0.5306, 0.7205], ["O", 0.8517, 0.0142, 0.7382], ["Nb", 0.678, 0.3747, 0.7595], ["O", 0.5632, 0.1855, 0.5502], ["Sc", 0.0311, 0.6543, 0.7729], ["O", 0.5864, 0.0001, 0.699], ["Nb", 0.154, 0.1509, 0.5582], ["O", 0.1841, 0.7155, 0.8062], ["O", 0.5381, 0.7338, 0.9531], ["O", 0.4752, 0.7189, 0.5424], ["Nb", 0.3047, 0.4193, 0.6048], ["O", 0.3528, 0.5932, 0.7194], ["O", 0.9919, 0.2345, 0.7887], ["Nb", 0.4683, 0.8696, 0.8112], ["Sc", 0.0816, 0.4492, 0.9218], ["O", 0.3654, 0.5052, 0.8029], ["O", 0.5849, 0.5911, 0.6085], ["O", 0.1844, 0.1086, 0.6176], ["Nb", 0.0752, 0.3077, 0.8338], ["O", 0.046, 0.8354, 0.7448], ["O", 0.0265, 0.8596, 0.6446], ["O", 0.9799, 0.3188, 0.6854], ["O", 0.0787, 0.9085, 0.8684], ["Nb", 0.6877, 0.1785, 0.5901], ["Sc", 0.5737, 0.56, 0.5397], ["Sc", 0.3862, 0.8769, 0.523], ["O", 0.7459, 0.9538, 0.9577], ["Nb", 0.9459, 0.4949, 0.6922], ["O", 0.2031, 0.0426, 0.7739], ["Sc", 0.5841, 0.4368, 0.6564], ["Sc", 0.9058, 0.9072, 0.5963], ["O", 0.295, 0.2695, 0.5648], ["Sc", 0.0956, 0.0751, 0.9077], ["O", 0.2708, 0.5944, 0.6056], ["O", 0.16, 0.3583, 0.6275], ["O", 0.7932, 0.85, 0.87], ["O", 0.1498, 0.17, 0.8572], ["O", 0.7477, 0.0182, 0.6104]]}, "structure_after_r2scan": {"lattice_angstrom": [[10.88, 0.0, 0.0], [0.0, 10.88, 0.0], [0.0, 0.0, 31.185]], "sites_fractional": [["Si", 0.0314, 0.0155, 0.4331], ["Si", 0.2343, 0.2268, 0.4344], ["Si", 0.0167, 0.5363, 0.4399], ["Si", 0.2283, 0.7407, 0.4367], ["Si", 0.5281, 0.0276, 0.4354], ["Si", 0.7347, 0.2323, 0.4338], ["Si", 0.5329, 0.514, 0.4373], ["Si", 0.7307, 0.7297, 0.4366], ["Si", 0.1213, 0.3793, 0.3979], ["Si", 0.378, 0.1244, 0.3916], ["Si", 0.1319, 0.8764, 0.3888], ["Si", 0.3781, 0.624, 0.3983], ["Si", 0.6301, 0.3753, 0.391], ["Si", 0.8777, 0.1204, 0.3938], ["Si", 0.6287, 0.8776, 0.3942], ["Si", 0.8743, 0.6275, 0.3927], ["Si", 0.9997, 0.2534, 0.3508], ["Si", 0.256, 0.0015, 0.347], ["Si", 0.9995, 0.7514, 0.3483], ["Si", 0.2501, 0.5007, 0.3519], ["Si", 0.5, 0.2522, 0.3483], ["Si", 0.7529, 0.9988, 0.349], ["Si", 0.4991, 0.7507, 0.3511], ["Si", 0.7535, 0.501, 0.3481], ["Si", 0.125, 0.125, 0.3053], ["Si", 0.375, 0.375, 0.3053], ["Si", 0.125, 0.625, 0.3053], ["Si", 0.375, 0.875, 0.3053], ["Si", 0.625, 0.125, 0.3053], ["Si", 0.875, 0.375, 0.3053], ["Si", 0.625, 0.625, 0.3053], ["Si", 0.875, 0.875, 0.3053], ["Si", 0.0, 0.0, 0.2617], ["Si", 0.25, 0.25, 0.2617], ["Si", 0.0, 0.5, 0.2617], ["Si", 0.25, 0.75, 0.2617], ["Si", 0.5, 0.0, 0.2617], ["Si", 0.75, 0.25, 0.2617], ["Si", 0.5, 0.5, 0.2617], ["Si", 0.75, 0.75, 0.2617], ["Si", 0.125, 0.375, 0.218], ["Si", 0.375, 0.125, 0.218], ["Si", 0.125, 0.875, 0.218], ["Si", 0.375, 0.625, 0.218], ["Si", 0.625, 0.375, 0.218], ["Si", 0.875, 0.125, 0.218], ["Si", 0.625, 0.875, 0.218], ["Si", 0.875, 0.625, 0.218], ["Si", 0.0, 0.25, 0.1744], ["Si", 0.25, 0.0, 0.1744], ["Si", 0.0, 0.75, 0.1744], ["Si", 0.25, 0.5, 0.1744], ["Si", 0.5, 0.25, 0.1744], ["Si", 0.75, 0.0, 0.1744], ["Si", 0.5, 0.75, 0.1744], ["Si", 0.75, 0.5, 0.1744], ["Si", 0.125, 0.125, 0.1308], ["Si", 0.375, 0.375, 0.1308], ["Si", 0.125, 0.625, 0.1308], ["Si", 0.375, 0.875, 0.1308], ["Si", 0.625, 0.125, 0.1308], ["Si", 0.875, 0.375, 0.1308], ["Si", 0.625, 0.625, 0.1308], ["Si", 0.875, 0.875, 0.1308], ["Si", 0.9999, 0.9979, 0.0843], ["Si", 0.2501, 0.2491, 0.0877], ["Si", 0.9966, 0.5034, 0.0881], ["Si", 0.2486, 0.7495, 0.0864], ["Si", 0.4946, 0.0037, 0.0881], ["Si", 0.7536, 0.2469, 0.0872], ["Si", 0.4997, 0.5018, 0.0857], ["Si", 0.7477, 0.7519, 0.0865], ["Si", 0.1212, 0.3729, 0.0469], ["Si", 0.368, 0.1244, 0.0426], ["Si", 0.122, 0.867, 0.0401], ["Si", 0.3748, 0.6284, 0.0405], ["Si", 0.6292, 0.3732, 0.0446], ["Si", 0.877, 0.1266, 0.0391], ["Si", 0.6159, 0.8764, 0.0451], ["Si", 0.8725, 0.6271, 0.0429], ["Si", 0.9898, 0.2755, 0.9973], ["Si", 0.2632, 0.9794, 0.9986], ["Si", 0.0125, 0.7217, 0.9954], ["Si", 0.2221, 0.5146, 0.0037], ["Si", 0.5145, 0.2357, 0.0033], ["Si", 0.7122, 0.0261, 0.0039], ["Si", 0.476, 0.7801, 0.9978], ["Si", 0.7762, 0.4746, 0.002], ["Sc", 0.6055, 0.6008, 0.9202], ["O", 0.0167, 0.0872, 0.6908], ["O", 0.309, 0.2726, 0.476], ["Sc", 0.981, 0.7621, 0.8856], ["O", 0.5429, 0.7393, 0.6842], ["O", 0.795, 0.8437, 0.6825], ["O", 0.021, 0.0229, 0.5608], ["O", 0.6236, 0.1388, 0.4496], ["O", 0.2804, 0.7933, 0.6622], ["Sc", 0.7728, 0.6113, 0.612], ["O", 0.372, 0.8823, 0.9853], ["O", 0.2555, 0.8097, 0.4834], ["Sc", 0.1712, 0.9107, 0.8209], ["Sc", 0.5352, 0.1828, 0.8334], ["Sc", 0.2987, 0.9679, 0.6308], ["Sc", 0.6787, 0.0079, 0.7508], ["O", 0.583, 0.0045, 0.8096], ["O", 0.119, 0.473, 0.8028], ["O", 0.2515, 0.8403, 0.581], ["Nb", 0.2948, 0.1286, 0.7435], ["Sc", 0.7086, 0.6867, 0.7225], ["O", 0.6151, 0.1326, 0.9876], ["Sc", 0.2477, 0.4615, 0.7527], ["O", 0.2118, 0.4037, 0.8797], ["O", 0.3466, 0.93, 0.8411], ["O", 0.0938, 0.6139, 0.8902], ["O", 0.627, 0.6263, 0.453], ["O", 0.3853, 0.8617, 0.7542], ["O", 0.3029, 0.0613, 0.6883], ["O", 0.7122, 0.5201, 0.9586], ["O", 0.7378, 0.5422, 0.6727], ["O", 0.5944, 0.3527, 0.8146], ["O", 0.428, 0.1625, 0.777], ["Nb", 0.3689, 0.3651, 0.912], ["O", 0.7132, 0.2006, 0.7579], ["O", 0.8175, 0.2667, 0.5694], ["O", 0.8815, 0.6352, 0.7324], ["O", 0.9024, 0.0877, 0.9011], ["O", 0.7922, 0.7672, 0.4822], ["Sc", 0.1112, 0.8952, 0.5225], ["O", 0.1289, 0.1244, 0.4478], ["O", 0.6456, 0.1131, 0.8801], ["O", 0.0573, 0.2524, 0.9513], ["O", 0.5134, 0.4522, 0.4852], ["O", 0.9603, 0.7669, 0.9496], ["O", 0.2476, 0.0352, 0.5281], ["O", 0.3925, 0.4084, 0.6493], ["Sc", 0.5338, 0.5302, 0.8255], ["O", 0.106, 0.6006, 0.9837], ["Sc", 0.9006, 0.2094, 0.7362], ["Nb", 0.7602, 0.005, 0.9005], ["O", 0.959, 0.5833, 0.6391], ["Nb", 0.385, 0.7506, 0.7071], ["O", 0.9551, 0.5231, 0.4889], ["O", 0.6394, 0.2901, 0.6336], ["O", 0.2545, 0.448, 0.957], ["O", 0.9668, 0.3802, 0.8766], ["O", 0.8311, 0.4001, 0.7384], ["Sc", 0.1289, 0.2263, 0.6673], ["O", 0.0213, 0.7618, 0.5574], ["O", 0.4383, 0.4515, 0.561], ["O", 0.2015, 0.0326, 0.9558], ["Sc", 0.2222, 0.5758, 0.844], ["Sc", 0.6334, 0.9128, 0.6509], ["O", 0.2218, 0.2837, 0.7276], ["O", 0.6719, 0.8161, 0.7682], ["Sc", 0.7386, 0.7248, 0.8241], ["O", 0.4576, 0.3034, 0.96], ["O", 0.0492, 0.2714, 0.5324], ["Sc", 0.8907, 0.3659, 0.5207], ["Sc", 0.8767, 0.6758, 0.525], ["Nb", 0.9531, 0.9221, 0.7009], ["Sc", 0.4332, 0.3042, 0.5193], ["O", 0.4808, 0.9678, 0.48], ["O", 0.6814, 0.5933, 0.863], ["O", 0.1226, 0.6399, 0.4498], ["O", 0.4591, 0.4998, 0.8922], ["O", 0.5142, 0.7271, 0.8316], ["O", 0.0019, 0.9351, 0.4756], ["O", 0.8938, 0.3897, 0.9846], ["Sc", 0.42, 0.7212, 0.6012], ["O", 0.7951, 0.7688, 0.5829], ["O", 0.5549, 0.3878, 0.7164], ["O", 0.7703, 0.5354, 0.5504], ["O", 0.4077, 0.2435, 0.8744], ["O", 0.6519, 0.5616, 0.773], ["O", 0.9193, 0.7019, 0.8229], ["Sc", 0.1226, 0.7284, 0.6112], ["O", 0.7975, 0.297, 0.475], ["O", 0.4693, 0.9022, 0.6158], ["O", 0.0897, 0.5366, 0.7217], ["O", 0.8597, 0.0168, 0.7424], ["Nb", 0.6695, 0.3747, 0.758], ["O", 0.5623, 0.1935, 0.5499], ["Sc", 0.0262, 0.6654, 0.7732], ["O", 0.589, 0.009, 0.6976], ["Nb", 0.1527, 0.1565, 0.5564], ["O", 0.1768, 0.7281, 0.8087], ["O", 0.5338, 0.7331, 0.9532], ["O", 0.4703, 0.7249, 0.541], ["Nb", 0.2971, 0.4248, 0.6026], ["O", 0.3431, 0.5977, 0.7209], ["O", 0.9817, 0.2485, 0.7905], ["Nb", 0.4711, 0.8743, 0.8082], ["Sc", 0.0772, 0.4588, 0.9244], ["O", 0.3577, 0.508, 0.8035], ["O", 0.5776, 0.5986, 0.6075], ["O", 0.1827, 0.1138, 0.6162], ["Nb", 0.0663, 0.3168, 0.8364], ["O", 0.044, 0.831, 0.7381], ["O", 0.0186, 0.868, 0.6419], ["O", 0.9766, 0.3283, 0.6856], ["O", 0.0767, 0.9145, 0.8736], ["Nb", 0.6858, 0.1873, 0.5897], ["Sc", 0.5684, 0.5664, 0.5378], ["Sc", 0.384, 0.8851, 0.521], ["O", 0.7453, 0.9589, 0.9582], ["Nb", 0.9384, 0.5023, 0.693], ["O", 0.1838, 0.0437, 0.7749], ["Sc", 0.5744, 0.4461, 0.6554], ["Sc", 0.9014, 0.9161, 0.5935], ["O", 0.2941, 0.2731, 0.5641], ["Sc", 0.0858, 0.0869, 0.9118], ["O", 0.2616, 0.5995, 0.6027], ["O", 0.1516, 0.3606, 0.6241], ["O", 0.7842, 0.8545, 0.871], ["O", 0.1381, 0.1762, 0.8589], ["O", 0.7429, 0.0252, 0.6098]]}, "definitions": "The barrier for holes is the channel's valence edge less the insulator's, and that for electrons is the insulator's conduction edge less the channel's. By our own rule, the glass's valence edge passes over one filled level for every 20 anions, which in oxides usually puts it 0.2 to 0.7 eV under the highest, and with nitrogen can put it further. Its conduction edge passes over up to as many empty levels that are spread over fewer than ten atoms.", "run_times": ["r²SCAN and HSE06 on the channel's crystal in our DFT code (8 atoms): 26 s on 16 vCPUs (Intel Xeon).", "melt, quench and vibrations of the glass with PET-MAD, 6 runs (101 atoms): 1,791 to 2,035 s each on 4 vCPUs (AMD EPYC).", "r²SCAN relaxation of the glass in our DFT code, 6 runs (101 atoms): 154 to 974 s each on 16 vCPUs (AMD EPYC, Intel Xeon).", "levels of the glass in our DFT code, once with HSE06 and twice with dielectric-dependent PBE0, 6 runs (101 atoms): 238 to 1,320 s each on 16 vCPUs (AMD EPYC, Intel Xeon).", "melt and quench of the insulator on the channel with PET-MAD, 10 runs (216 atoms): 394 to 1,164 s each on 16 vCPUs (AMD EPYC, Intel Xeon).", "r²SCAN relaxation of the stack in our DFT code, 10 runs (216 atoms): 135 to 239 s each on 16 vCPUs (AMD EPYC, Intel Xeon)."]}